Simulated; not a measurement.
{"formula": "NaCuSe3", "space_group": "C2/c", "property": "band gap", "method": {"name": "HSE06, without phonons or spin–orbit coupling", "program": "dft", "known_error": "In our tests HSE06 closed several narrow gaps, of up to 0.3 eV, and an optical one of 0.75 eV. A zero can also be false where the real crystal has a lower symmetry."}, "notes": ["The calculation keeps the crystal's symmetry, so it could miss a gap that needs orbitals or charges to order, or atoms to pair."], "structure": {"cell": {"a": 7.869, "b": 8.69, "c": 7.282, "beta": 109.31}, "sites": [["Na", "4e", 0, 0.2184, 0.25], ["Cu", "4e", 0, 0.5648, 0.25], ["Se", "4e", 0, 0.8534, 0.25], ["Se", "8f", 0.1998, 0.4805, 0.0787]], "relaxed_in": "r²SCAN", "starting_structure": "a calculated one from the Alexandria database"}, "values": {"band_gap_eV": 0.0}, "ground_state": {"method": "r²SCAN", "program": "dft", "energy_above_hull_meV_per_atom": 78, "band_gap_eV": 0.0, "magnetic_order": "none"}, "run_times": {"this_property": ["HSE06 single point with band energies (10 atoms, 63 k-points, bands at 12 k-points): 55 s on 16 vCPUs (Intel Xeon).", "HSE06 single point (10 atoms, 63 k-points): 51 s on 16 vCPUs (Intel Xeon).", "Together these used 28 vCPU-minutes."]}}